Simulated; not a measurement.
{"formula": "YCu", "space_group": "Pm-3m", "property": "relaxed structure and formation energy", "method": {"name": "r²SCAN", "program": "dft", "known_error": "On alloys and other crystals with few anions or none in our tests, it missed measured formation enthalpies by 0.05 eV per atom and volumes by 1.5% on average. Its competing phases and elements may have used one too. Put on one zero, their energies agreed within 0.13 meV per atom in nine of ten, but about one magnetic run in fifty ended in another state."}, "notes": ["A learned potential took the relaxation's first steps, and DFT finished it. No distortion of lower symmetry was looked for, except any that an order of spins or orbitals brings, so the crystal may be unstable against one.", "The hull is built from a list of measured and predicted phases of these elements, in the same method. Most of those were relaxed by a learned potential and then loosely by DFT, which in a few left the potential's cell as it was.", "In our tests the cohesive energies of 22 transition metals missed by 0.4 eV per atom on average, and a compound carries its elements' errors in proportion.", "The states at the Fermi level are averaged over about 0.1 eV.", "The formation energy is relative to hcp Y (ferromagnetic in r²SCAN, unlike the real metal; the moments lower it by about 40 meV per atom) and fcc Cu.", "A real form can lie above another if it is made at high pressure or temperature. DFT can also misrank two forms, as r²SCAN puts rutile above anatase, and hcp Co above bcc."], "structure": {"cell": {"a": 3.463}, "sites": [["Y", "1a", 0, 0, 0], ["Cu", "1b", 0.5, 0.5, 0.5]], "relaxed_in": "r²SCAN", "before_relaxation": {"source": "a calculated one from the Materials Project", "space_group": "Pm-3m", "cell": {"a": 3.458}, "sites": [["Y", "1a", 0, 0, 0], ["Cu", "1b", 0.5, 0.5, 0.5]]}}, "values": {"formation_energy_eV_per_atom": -0.222, "energy_above_hull_meV_per_atom": 21, "cohesive_energy_eV_per_atom": 4.23, "band_gap_eV": 0.0, "states_at_fermi_level_per_eV_per_atom": 0.53, "unenhanced_sommerfeld_coefficient_mJ_per_K2_per_mol_of_atoms": 1.26, "density_g_per_cm3": 6.1, "volume_Å3_per_atom": 20.77, "magnetic_order": "none", "dimensions_of_bonding": 3, "is_polar": false, "nearest_neighbours_Å": {"Y–Cu": 3.0}, "neighbours": {"Y": "8 Cu at 3.00 Å and 6 Y at 3.46 Å", "Cu": "8 Y at 3.00 Å and 6 Cu at 3.46 Å"}, "lowest_mixture_of_other_formulas": [{"formula": "Y3Cu5", "space_group": "Cmcm", "share_of_atoms": 0.571, "formation_energy_eV_per_atom": -0.238, "structure_is_from": "OQMD"}, {"formula": "Y2Cu", "space_group": "Pnma", "share_of_atoms": 0.429, "formation_energy_eV_per_atom": -0.159, "structure_is_by_analogy": true}], "energy_above_that_mixture_meV_per_atom": -18}, "measured": ["The measured enthalpy of formation is −0.2 eV per atom, taken here to be of the form with space group Pm-3m (quoted by Nepal et al., arXiv:2007.11150, 2020).", "The measured bulk modulus is 70.1 GPa, from measured elastic constants (assessed by Sun and Johnson, Physical Review B, 2013).", "The measured isotropic Poisson's ratio is 0.3, from measured elastic constants (assessed by Sun and Johnson, Physical Review B, 2013).", "The measured melting point is 1208 ± 15 K, from an assessed phase diagram (assessed by the Alloy Phase Diagram Program).", "The measured elastic constants are C₁₁ = 113.4 GPa, C₁₂ = 48.4 GPa and C₄₄ = 32.3 GPa, at room temperature (quoted by Wang et al., arXiv:1104.5143, 2011).", "A measured enthalpy of formation is usually for about 298 K, and from the elements in their standard states. It includes zero-point motion and the heat that the compound and its elements take up from 0 K, which a calculated formation energy leaves out.", "Measured: band gap 0 eV (B2 (CsCl type), a metal, no gap).", "Measured: formation enthalpy -39 kJ/mol.", "Measured: formation enthalpy -39 kJ/mol, or -0.2 eV/atom."], "notes_on_the_results": {"notes": ["The crystal lies 21 meV per atom above another structure of this formula, one from the Materials Project in space group Pnma. That structure has a formation energy of −0.242 eV per atom and 21.5 Å³ per atom, and is listed with 8 atoms in its primitive cell. On its own mesh of k-points, that structure's gap is zero in r²SCAN.", "The relaxed crystal is itself among the listed phases, one from the Materials Project, and the Materials Project or the COD lists a sample in its space group.", "No lower state came from starting with parallel or opposed spins."]}, "run_times": {"relaxation_and_ground_state": ["r²SCAN single point, 10 runs: from 5 s (2 atoms, 256 k-points, spin-polarised) to 12 s (4 atoms, 864 k-points, spin-polarised, light settings) on 4 vCPUs (AMD EPYC), summing to 66 s.", "r²SCAN relaxation, 2 runs (2 atoms): 6 s (2,000 k-points, 2 steps) and 11 s (5,324 k-points, 4 steps) on 4 vCPUs (AMD EPYC).", "r²SCAN single point with band energies (2 atoms, 11×11×11 k-mesh, bands at 190 k-points): 6 s on 4 vCPUs (AMD EPYC).", "Together these used 5.9 vCPU-minutes."]}}